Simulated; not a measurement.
{"formula": "Pu(SeO3)2", "space_group": "P2_1/c", "property": "phonon spectrum", "method": {"name": "harmonic phonons by finite displacements in r²SCAN", "program": "The DFT code for the forces and phonopy 4.13 for the interpolation, with our own scripts for the force constants and sums", "known_error": "In our tests of r²SCAN on magnetic insulators, mostly with a U, the highest optical frequency at Γ, without any longitudinal shift, was typically 1% from the measured one and at worst 35% (17 crystals), and the entropy, which lacks the spins' part, up to 22% too low (4)."}, "notes": ["The force constants are from frozen waves at 8 distinct wavevectors, on a superlattice that is at least 14 Å across.", "The LO–TO splitting is from Born charges and ε∞ found by perturbation theory with PBEsol+U, on the crystal as relaxed in PBEsol+U, with a U of 4 eV on Pu, so the longitudinal modes and the highest frequency are less sure than the rest.", "The optical frequencies at Γ are without the shift of the longitudinal modes.", "The sums over the modes are given whether or not the crystal survives to each temperature, and leave out anharmonicity, thermal expansion and the spins' part.", "An instability between the calculated wavevectors could be missed, as could a weak one to a uniform strain.", "The Debye temperature is that of a Debye spectrum with the same mean frequency, and can lie far from the usual one, which rests on the sound waves.", "The dispersion's lines are in the reciprocal axes of the conventional cell, and run from Γ up to the wave that doubles the primitive cell. A point with * is interpolated, which is least sure for the lowest branches, and can make a real mode imaginary. At ζ = 0 the longitudinal modes have their shift for that direction. Only the lowest and the highest modes are listed, and … stands for the rest.", "Wavevectors q are in the reciprocal axes of the conventional cell.", "The vibrations are calculated without spin–orbit coupling, which can shift them with such heavy atoms.", "We haven't tested the vibrations of any compound of Np, Pu, Am or Cm against measurement.", "The remaining notes are on the crystal's structure and ground state.", "A partly filled 5f shell has several states in r²SCAN, and a calculation can end in one that is up to 0.1 eV per atom above the lowest, with another gap and another ranking of the magnetic orders.", "r²SCAN puts the filled 5f levels of plutonium too high and the empty ones too low, so the real gap may be much wider than r²SCAN's, as it was by 1.5 to 2 eV in our tests of three dioxides.", "r²SCAN can choose the wrong magnetic order, or give one to a crystal that really has none."], "caution": "The crystal's structure or ground state is in some doubt; see the notes after the results.", "values": {"has_imaginary_modes": false, "highest_frequency_cm-1": 858, "optical_frequencies_at_gamma_cm-1": [46, 57, 61, 64, 65, 72, 72, 81, 89, 91, 94, 100, 101, 102, 111, 111, 124, 129, 135, 135, 144, 144, 150, 151, 154, 154, 159, 160, 166, 170, 173, 174, 179, 183, 188, 193, 202, 203, 208, 214, 214, 215, 218, 219, 223, 231, 235, 241, 245, 260, 267, 271, 273, 294, 295, 303, 304, 335, 339, 349, 350, 364, 364, 365, 370, 374, 377, 393, 393, 417, 418, 419, 423, 445, 446, 447, 447, 496, 498, 509, 510, 604, 605, 637, 642, 650, 656, 664, 666, 670, 684, 695, 700, 722, 747, 765, 815, 816, 820, 824, 825, 828, 830, 840, 843], "highest_longitudinal_frequency_at_gamma_cm-1": 857, "frequencies_at_zone_boundary_cm-1": {"q = (0, 1/2, 0)": [29, 29, 38, 38, 53, 53, 63, 63, 75, 75, 84, 84, 94, 94, 100, 100, 105, 105, 124, 124, 133, 133, 137, 137, 144, 144, 147, 147, 155, 155, 164, 164, 172, 172, 183, 183, 188, 188, 198, 198, 207, 207, 214, 214, 220, 220, 226, 226, 234, 234, 246, 246, 268, 268, 272, 272, 297, 297, 302, 302, 343, 343, 348, 348, 364, 364, 370, 370, 376, 376, 394, 394, 418, 418, 422, 422, 445, 445, 446, 446, 500, 500, 523, 523, 606, 606, 640, 640, 660, 660, 668, 668, 685, 685, 711, 711, 742, 742, 807, 807, 819, 819, 823, 823, 836, 836, 842, 842], "q = (0, 1/2, 1/2)": [34, 34, 37, 37, 52, 52, 72, 72, 72, 72, 84, 84, 96, 96, 98, 98, 113, 113, 125, 125, 134, 134, 134, 134, 141, 141, 149, 149, 158, 158, 163, 163, 175, 175, 176, 176, 188, 188, 198, 198, 200, 200, 212, 212, 216, 216, 220, 220, 223, 223, 257, 257, 267, 267, 272, 272, 298, 298, 299, 299, 344, 344, 349, 349, 366, 366, 370, 370, 379, 379, 406, 406, 420, 420, 423, 423, 441, 441, 448, 448, 502, 502, 509, 509, 604, 604, 644, 644, 658, 658, 659, 659, 686, 686, 687, 687, 757, 757, 777, 777, 824, 824, 830, 830, 835, 835, 855, 855], "q = (0, 0, 1/2)": [38, 38, 48, 48, 54, 54, 61, 61, 77, 77, 82, 82, 92, 92, 100, 100, 110, 110, 125, 125, 131, 131, 137, 137, 144, 144, 148, 148, 160, 160, 162, 162, 174, 174, 182, 182, 184, 184, 197, 197, 198, 198, 210, 210, 215, 215, 220, 220, 237, 237, 252, 252, 264, 264, 276, 276, 298, 298, 299, 299, 339, 339, 354, 354, 364, 364, 371, 371, 380, 380, 404, 404, 419, 419, 426, 426, 440, 440, 454, 454, 498, 498, 508, 508, 604, 604, 641, 641, 655, 655, 659, 659, 683, 683, 690, 690, 764, 764, 775, 775, 823, 823, 826, 826, 838, 838, 856, 856], "q = (1/2, 0, 1/2)": [40, 40, 52, 52, 62, 62, 72, 72, 81, 81, 92, 92, 96, 96, 101, 101, 110, 110, 120, 120, 131, 131, 136, 136, 144, 144, 150, 150, 158, 158, 161, 161, 165, 165, 176, 176, 190, 190, 194, 194, 206, 206, 210, 210, 217, 217, 228, 228, 232, 232, 245, 245, 258, 258, 271, 271, 311, 311, 316, 316, 340, 340, 352, 352, 364, 364, 368, 368, 382, 382, 385, 385, 420, 420, 428, 428, 444, 444, 449, 449, 497, 497, 499, 499, 627, 627, 634, 634, 650, 650, 663, 663, 697, 697, 714, 714, 755, 755, 786, 786, 822, 822, 824, 824, 833, 833, 838, 838], "q = (1/2, 0, 0)": [43, 50, 50, 52, 60, 69, 70, 75, 76, 84, 85, 89, 98, 100, 104, 107, 113, 116, 119, 124, 125, 125, 129, 131, 139, 149, 150, 152, 156, 158, 159, 161, 165, 168, 171, 175, 184, 188, 194, 195, 197, 207, 211, 212, 217, 218, 220, 221, 222, 229, 248, 254, 263, 267, 268, 271, 312, 312, 318, 320, 339, 341, 351, 359, 362, 363, 372, 375, 388, 390, 390, 392, 422, 422, 423, 428, 435, 443, 450, 450, 496, 496, 499, 501, 625, 627, 630, 636, 654, 655, 658, 671, 673, 697, 701, 720, 754, 764, 768, 784, 821, 824, 826, 828, 829, 839, 841, 843], "q = (1/2, 1/2, 0)": [46, 46, 50, 50, 63, 63, 72, 72, 80, 80, 90, 90, 103, 103, 105, 105, 112, 112, 122, 122, 125, 125, 129, 129, 143, 143, 147, 147, 157, 157, 164, 164, 168, 168, 175, 175, 186, 186, 194, 194, 201, 201, 210, 210, 217, 217, 222, 222, 229, 229, 252, 252, 262, 262, 269, 269, 312, 312, 319, 319, 344, 344, 349, 349, 364, 364, 373, 373, 387, 387, 393, 393, 422, 422, 425, 425, 442, 442, 447, 447, 498, 498, 499, 499, 624, 624, 632, 632, 657, 657, 670, 670, 686, 686, 706, 706, 755, 755, 777, 777, 823, 823, 828, 828, 835, 835, 842, 842], "q = (1/2, 1/2, 1/2)": [49, 49, 54, 54, 64, 64, 68, 68, 80, 80, 87, 87, 97, 97, 105, 105, 113, 113, 125, 125, 129, 129, 129, 129, 143, 143, 144, 144, 159, 159, 163, 163, 170, 170, 173, 173, 184, 184, 203, 203, 206, 206, 208, 208, 220, 220, 230, 230, 232, 232, 246, 246, 259, 259, 271, 271, 312, 312, 315, 315, 343, 343, 349, 349, 362, 362, 369, 369, 380, 380, 386, 386, 424, 424, 425, 425, 444, 444, 448, 448, 498, 498, 499, 499, 629, 629, 632, 632, 657, 657, 658, 658, 698, 698, 703, 703, 768, 768, 782, 782, 822, 822, 823, 823, 835, 835, 837, 837]}, "dispersion_cm-1": {"(ζ, 0, 0)": {"ζ = 0": [0, 0, 0, 46, 57, 61, 64, 65, 72, 72, 82, 89, 91, 94, 101, 102, 109, "…", 825, 830, 835, 840, 843], "ζ = 1/4*": [19, 35, 55, 58, 58, 60, 66, 66, 72, 74, 79, 94, 96, 97, 100, "…", 827, 834, 837, 839, 844], "ζ = 1/2": [43, 50, 50, 52, 60, 69, 70, 75, 76, 84, 85, 89, 98, 100, 104, "…", 828, 829, 839, 841, 843]}, "(0, ζ, 0)": {"ζ = 0": [0, 0, 0, 46, 57, 61, 64, 66, 72, 72, 81, 89, 91, 94, 100, 102, 105, "…", 825, 828, 836, 840, 843], "ζ = 1/4*": [15, 20, 29, 40, 54, 60, 61, 66, 71, 77, 82, 88, 92, 97, 98, "…", 824, 832, 837, 840, 843], "ζ = 1/2": [29, 29, 38, 38, 53, 53, 63, 63, 75, 75, 84, 84, 94, 94, 100, 100, 105, 105, 124, 124, 133, 133, 137, 137, 144, 144, 147, 147, 155, 155, "…", 807, 807, 819, 819, 823, 823, 836, 836, 842, 842]}, "(0, 0, ζ)": {"ζ = 0": [0, 0, 0, 46, 57, 61, 64, 65, 72, 72, 83, 89, 91, 94, 101, 102, 102, 111, "…", 825, 830, 840, 843, 857], "ζ = 1/4*": [22, 27, 29, 45, 56, 60, 62, 65, 74, 74, 79, 88, 90, 95, 100, "…", 826, 835, 839, 848, 858], "ζ = 1/2": [38, 38, 48, 48, 54, 54, 61, 61, 77, 77, 82, 82, 92, 92, 100, 100, 110, 110, 125, 125, 131, 131, 137, 137, 144, 144, 148, 148, 160, 160, "…", 775, 775, 823, 823, 826, 826, 838, 838, 856, 856]}}, "density_of_states": {"bin_width_cm-1": 50, "percent_of_modes": [3, 10, 12, 12, 10, 5, 6, 8, 7, 2, 2, 0, 4, 6, 2, 3, 7, 0]}, "mean_frequency_cm-1": 346, "mean_frequency_by_element_cm-1": {"Pu": 118, "Se": 258, "O": 413}, "debye_temperature_of_the_mean_frequency_K": 663, "widest_gap_cm-1": 76, "branch_groups": [{"branches": 56, "range_cm-1": [0, 283], "kinetic_energy_percent": {"O": 48, "Se": 31, "Pu": 21}}, {"branches": 4, "range_cm-1": [294, 320], "kinetic_energy_percent": {"O": 91}}, {"branches": 12, "range_cm-1": [335, 406], "kinetic_energy_percent": {"O": 89, "Se": 10}}, {"branches": 8, "range_cm-1": [417, 459], "kinetic_energy_percent": {"O": 84, "Se": 15}}, {"branches": 4, "range_cm-1": [495, 528], "kinetic_energy_percent": {"O": 84, "Se": 15}}, {"branches": 12, "range_cm-1": [604, 722], "kinetic_energy_percent": {"O": 84, "Se": 16}}, {"branches": 12, "range_cm-1": [732, 858], "kinetic_energy_percent": {"O": 89, "Se": 11}}], "zero_point_energy_meV_per_atom": 64.3, "vibrational_free_energy_meV_per_atom": {"50 K": 64, "100 K": 61, "200 K": 50, "298 K": 30, "600 K": -67, "1000 K": -250}, "vibrational_entropy_J_per_K_mol_atoms": {"50 K": 2.4, "100 K": 7.0, "200 K": 15.8, "298 K": 22.8, "600 K": 37.7, "1000 K": 49.9}, "isochoric_heat_capacity_J_per_K_mol_atoms": {"50 K": 4.3, "100 K": 9.5, "200 K": 15.8, "298 K": 19.2, "600 K": 23.1, "1000 K": 24.2}, "isochoric_specific_heat_at_298_K_J_per_g_K": 0.347, "mean_on_site_force_constant_N_per_m": {"Pu": 280, "Se": 514, "O": 214}, "rms_displacement_along_one_axis_at_298_K_Å": {"Pu": 0.083, "Se": 0.091, "O": 0.121}, "rms_displacement_along_one_axis_at_0_K_Å": {"Pu": 0.029, "Se": 0.038, "O": 0.064}, "rms_displacement_by_axis_at_298_K_Å": {"Pu": {"a": 0.073, "b": 0.075, "c": 0.094}, "Se": {"a": 0.092, "b": 0.081, "c": 0.101}, "O": {"a": 0.112, "b": 0.117, "c": 0.133}}}, "structure": {"cell": {"a": 7.027, "b": 10.755, "c": 8.54, "beta": 125.18}, "sites": [["Pu", "4e", 0.2455, 0.0969, 0.4894], ["Se", "4e", 0.1969, 0.7134, 0.9291], ["Se", "4e", 0.2872, 0.0729, 0.0664], ["O", "4e", 0.0127, 0.5998, 0.9188], ["O", "4e", 0.0506, 0.7441, 0.1982], ["O", "4e", 0.165, 0.0981, 0.1874], ["O", "4e", 0.3783, 0.5994, 0.9432], ["O", "4e", 0.4158, 0.2145, 0.0996], ["O", "4e", 0.4713, 0.0155, 0.7833]], "relaxed_in": "r²SCAN", "starting_structure": "a calculated one from the Materials Project"}, "ground_state": {"method": "r²SCAN", "program": "dft", "energy_above_hull_meV_per_atom": 0, "magnetic_order": "ferromagnetic"}, "notes_on_the_results": {"notes": ["The zone's boundary is listed only where a wave doubles the cell. The softest mode there has 51% of its kinetic energy on Pu, 30% on Se and 19% on O, and moves the atoms mostly along c.", "The forces are those of its calculated ferromagnetic order at 0 K.", "The remaining notes are on the crystal's structure and ground state.", "The ground state's moments on plutonium are the spins alone, without the orbital moments that spin–orbit coupling brings. The real moments on plutonium, and their order, may be quite different, or they may vanish."]}, "run_times": {"this_property": ["r²SCAN single point, 248 runs (spin-polarised): from 4.1 min (36 atoms, 64 k-points) to 71 min (72 atoms, 32 k-points) on 16 vCPUs, summing to 103 h.", "PBEsol+U single point, 2 runs (36 atoms, 20 k-points, spin-polarised): 2.5 to 5.0 min each on 4 vCPUs (Intel Xeon).", "PBEsol+U single point (36 atoms, 90 k-points, spin-polarised): 76 s on 16 vCPUs (AMD EPYC).", "PBEsol+U search for the lowest filling of the orbitals (36 atoms, 6 k-points, spin-polarised, light settings): 7.1 min on 4 vCPUs (Intel Xeon).", "PBEsol+U relaxation (36 atoms, 20 k-points, spin-polarised, 11 steps): 3.8 min on 16 vCPUs (AMD EPYC).", "PBEsol+U single point with band energies, 3 runs (36 atoms, 90 k-points, spin-polarised): from 82 s (bands at 34 k-points) to 2.0 min (bands at 22 k-points) on 16 vCPUs, summing to 5.2 min.", "PBEsol+U DFPT permittivity and Born charges with their ground state (36 atoms, 32 k-points, spin-polarised): 53 min on 16 vCPUs (AMD EPYC).", "phonopy, phonon spectrum and thermal properties from given force constants (36 atoms): 14 s on 4 vCPUs (AMD EPYC).", "phonopy, phonon density of states from given force constants (36 atoms): 6 s on 4 vCPUs (AMD EPYC).", "phonopy, phonon dispersion from given force constants (36 atoms): 2 s on 4 vCPUs (AMD EPYC).", "Together these used 1664 vCPU-hours."]}}